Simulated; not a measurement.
{"formula": "KHSi2O5", "space_group": "Pnma", "property": "electric field gradients and quadrupole couplings", "method": {"name": "r²SCAN", "program": "dft", "known_error": "In our tests on 74 crystals, 83 quadrupole couplings of various elements lay typically 10% from the measured ones, and within 25% four times in five, though small ones can be far off."}, "notes": ["The gradients are for atoms at rest. Vzz is the tensor's principal value of largest size. A coupling is the size of eQVzz/h, for the isotope's tabulated quadrupole moment Q (Stone, IAEA, INDC(NDS)-0833, 2021). A site's number counts its element's sites in the structure's order.", "Our tests had no ²H. Where water or a CH₃, NH₃ or NH₄ group turns, a measured coupling is an average, and can be far smaller.", "The remaining notes are on the crystal's structure and ground state.", "The gap in r²SCAN is typically 20 to 30% too narrow, by our tests."], "caution": "Some of these results are doubtful; see the notes after them.", "values": {"sites": {"K": {"Vzz_1e21_V_per_m2": 1.97, "asymmetry": 0.96, "Vzz_axis": "at 76° to its shortest bond (to O)", "isotope": "39K", "quadrupole_coupling_size_MHz": 2.87, "highest_NQR_line_MHz": 1.64}, "H": {"Vzz_1e21_V_per_m2": 0.38, "asymmetry": 0.49, "isotope": "2H", "quadrupole_coupling_size_MHz": 0.027, "highest_NQR_line_MHz": 0.023}, "Si": {"Vzz_1e21_V_per_m2": -2.67, "asymmetry": 0.04}, "O1": {"Vzz_1e21_V_per_m2": 8.11, "asymmetry": 0.19, "isotope": "17O", "quadrupole_coupling_size_MHz": 5.02, "highest_NQR_line_MHz": 1.49}, "O2": {"Vzz_1e21_V_per_m2": 5.78, "asymmetry": 0.64, "isotope": "17O", "quadrupole_coupling_size_MHz": 3.58, "highest_NQR_line_MHz": 1.0}, "O3": {"Vzz_1e21_V_per_m2": 8.2, "asymmetry": 0.36, "isotope": "17O", "quadrupole_coupling_size_MHz": 5.08, "highest_NQR_line_MHz": 1.49}}}, "structure": {"cell": {"a": 12.471, "b": 8.16, "c": 4.738}, "sites": [["K", "4c", 0.0395, 0.25, 0.465], ["H", "4a", 0, 0, 0], ["Si", "8d", 0.1867, 0.5621, 0.9779], ["O", "4c", 0.3146, 0.25, 0.5967], ["O", "8d", 0.0753, 0.5077, 0.8419], ["O", "8d", 0.2152, 0.0522, 0.2505]], "relaxed_in": "r²SCAN", "starting_structure": "a calculated one from the Materials Project"}, "ground_state": {"method": "r²SCAN", "program": "dft", "energy_above_hull_meV_per_atom": 0, "magnetic_order": "none"}, "notes_on_the_results": {"notes": ["Where the asymmetry is near 1, Vzz's sign and axis say little."]}, "run_times": {"this_property": ["r²SCAN single point with electric field gradients (36 atoms, 96 k-points): 10 s on 16 vCPUs (AMD EPYC)."]}}